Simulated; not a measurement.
{"formula": "Ba2Mg6Al", "space_group": "C2/m", "property": "orbital make-up of the electronic states", "method": {"name": "r²SCAN, with Löwdin's projections of the states", "program": "our DFT code", "known_error": "In our tests on 61 crystals, our DFT code and VASP agreed within 0.05 eV on a centre and 1 point on a share nine times in ten, but another choice of orbitals often changes a share by 10 to 60% of itself, and typically moves a centre by 0.1 eV, or by 0.3 for an early metal's d and 0.7 for a metal's p."}, "notes": ["Our DFT code projects the states on free atoms' orbitals, made orthogonal by Löwdin's method, and our own script averages over energy, so counts and shares are approximate.", "A shell's centre is the mean energy of the middle 80% of its filled states, over all its element's atoms, and its marks are the means around their 10% and 90% points. Its count includes its share of the bonds, so a formally empty shell has one too.", "Energies are from the Fermi level, and states are counted down to −17 eV. A shell may have gaps between its marks, so its centre is a mean and needn't be a level. Weight in a distant band can pull a mark far out, and the centre too.", "Densities of states are of both spins, and are converged to about 5%, except beside narrow peaks and in dips. Those at the Fermi level are averaged over about 0.1 eV, so beside a steep edge they take in its tail.", "The empty d shell of Ba is projected on for the shares, and not for the counts.", "The d shell of Ba is wide enough to take in part of the neighbours' states, so its weight at the Fermi level can be too high.", "These states are calculated without spin–orbit coupling, which would split Ba 5p."], "caution": "Some of these results are doubtful; see the notes after them.", "structure": {"cell": {"a": 10.711, "b": 6.839, "c": 7.351, "beta": 96.7}, "sites": [["Ba", "4i", 0.3416, 0, 0.1113], ["Mg", "4i", 0.1284, 0, 0.6831], ["Mg", "8j", 0.115, 0.2676, 0.3628], ["Al", "2a", 0, 0, 0]], "relaxed_in": "r²SCAN", "starting_structure": "a calculated one from the Alexandria database"}, "values": {"filled_shells": {"Ba 5p": {"electrons_per_atom": 6.0, "centre_eV": -14.03, "lower_mark_eV": -14.3, "upper_mark_eV": -13.9}, "Al 3p": {"electrons_per_atom": 3.6, "centre_eV": -1.42, "lower_mark_eV": -3.5, "upper_mark_eV": -0.3}}, "states_at_the_fermi_level_per_eV_per_atom": 0.58, "mean_states_per_eV_per_atom_in_ranges_from_the_fermi_level": {"−1.5 to 0 eV": 0.56, "−0.3 to 0 eV": 0.67, "0 to 0.3 eV": 0.56, "0 to 1.5 eV": 0.55}, "shares_at_the_fermi_level_percent": {"Ba 5d": 37, "Al 3p": 12, "the rest": 51}, "states_at_the_fermi_level_per_eV_per_atom_of_its_element": {"Ba 5d": 0.96, "Al 3p": 0.65}}, "ground_state": {"method": "r²SCAN", "program": "our DFT code", "energy_above_hull_meV_per_atom": 79, "magnetic_order": "none"}, "notes_on_the_results": {"notes": ["Within 1.5 eV of the Fermi level the density of states, per eV and atom and averaged over about 0.1 eV, is highest (0.70) at −0.25 eV. Within 1.5 eV of the Fermi level it is lowest (0.35) at −1.30 eV.", "The rest of the states lies in shells that aren't named, such as most elements' outer s, or in no orbital, as between the atoms. At the Fermi level it is so large that the named shells are a poor description. Most metals' empty p shells aren't projected on, so their neighbours' counts and shares take in part of that weight."]}, "run_times": {"this_property": ["Our DFT code, r²SCAN single point with density of states, 2 runs (9 atoms, 180 k-points, 1,296-point k-mesh for the density of states): 32 to 33 s each on 16 vCPUs (AMD EPYC).", "Of these, the runs added for the analysis of the shells (methods run: r²SCAN) used 8.8 vCPU-minutes.", "Of these, the runs added for the analysis of the Fermi level (methods run: r²SCAN) used 8.5 vCPU-minutes.", "A calculation may also rest on runs that weren't added for it."]}}